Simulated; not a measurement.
{"series": "water at one passivated site (at H102, a dangling bond on Si, backed by one Ge, one O and one Si) in a stack of HfO₂/SiO₂ on Si₀.₇₅Ge₀.₂₅(001), by the passivant", "what_changes": "the passivant", "about": "These values are gathered from the members' own records, and the series may have further members that aren't given here. A pair of members is compared in the methods that have both. The methods disagree on it if two put it in opposite orders, each by more than any stated margin, and it's otherwise too close to tell if one is within that margin. Signs are counted likewise. A percentage is null where the mean size is within the margin. Agreement between methods doesn't show that they're right.", "quantities": [{"quantity": "the barrier from the start, in eV", "methods_and_checks": [{"for": ["F"], "about": "Plane-wave PAW DFT, with waves that fade out about a cutoff of 510 eV and end at 561, the one k-point (¼, ¼, ¼) and 0.01 eV of Gaussian smearing. A learned potential proposed each route, and r²SCAN and HSE06 each relaxed its ends and its elastic band, unless a member's note says otherwise. The other hybrids are single points on HSE06's path, and the other functionals on r²SCAN's. Each member has its own lowest route, so the partner atoms can differ, as well as what the series changes. A route has a start and an end. Each is this route's own local minimum, with the reactants or the products side by side, and their lowest form can lie well under it. A site alone was relaxed once from the clean stack's structure, with no search for lower forms. Against 10 measured activation energies of H₂'s reaction with dangling bonds and of the H's loss, with zero-point terms, HSE06 was 0.35 eV off on average (16% of their size). That missed our marks, but beat predicting no change between like cases. The others' mean misses were: HISS 0.36 eV (17%), r²SCAN 0.39 eV (18%). At the Si and Ge of a channel, its barriers counted from H₂ in the gas were on average 0.33 eV too low (21%), and its energies to free an H atom 0.48 eV too high (18%). Some of the measured barriers count from H₂ dissolved in the oxide, which could move that first error by 0.1 eV (6%) either way. Those are all in Si, SiGe, SiC or SiO₂, and no other material's, passivant's or step's energy was checked."}, {"for": ["H"], "about": "Plane-wave PAW DFT, with waves that fade out about a cutoff of 510 eV and end at 561, the one k-point (¼, ¼, ¼) and 0.01 eV of Gaussian smearing. A learned potential proposed each route, and r²SCAN and HSE06 each relaxed its ends and its elastic band, unless a member's note says otherwise. The other hybrids are single points on HSE06's path, and the other functionals on r²SCAN's. Each member has its own lowest route, so the partner atoms can differ, as well as what the series changes. A route has a start and an end. Each is this route's own local minimum, with the reactants or the products side by side, and their lowest form can lie well under it. Against 10 measured activation energies of H₂'s reaction with dangling bonds and of the H's loss, with zero-point terms, HSE06 was 0.35 eV off on average (16% of their size). That missed our marks, but beat predicting no change between like cases. The others' mean misses were: HISS 0.36 eV (17%), r²SCAN 0.39 eV (18%). At the Si and Ge of a channel, its barriers counted from H₂ in the gas were on average 0.33 eV too low (21%), and its energies to free an H atom 0.48 eV too high (18%). Some of the measured barriers count from H₂ dissolved in the oxide, which could move that first error by 0.1 eV (6%) either way. Those are all in Si, SiGe, SiC or SiO₂, and no other material's, passivant's or step's energy was checked."}], "members": [{"member": "F", "note": "In HSE06 the molecule starts bonded to Hf140, 1.47 eV under the separated parts, so the barrier from the start includes freeing it from there. In HSE06 the path passes a well of at least 0.43 eV, so it is more than one step, and only one of its tops was climbed. In r²SCAN the path passes a well of at least 0.45 eV, so it is more than one step, and only one of its tops was climbed.", "HSE06": 3.26, "HISS": 3.43, "r²SCAN": 3.2, "r²SCAN+rVV10": 3.17, "RPBE": 3.19}, {"member": "H", "note": "In HSE06 the molecule starts bonded to Hf140, 1.46 eV under the separated parts, so the barrier from the start includes freeing it from there. In r²SCAN another route's end, with the products placed otherwise, lies 0.75 eV under this one's, so the barrier from there is that much higher.", "HSE06": 3.39, "HISS": 3.59, "r²SCAN": 3.35, "r²SCAN+rVV10": 3.32, "RPBE": 3.23}], "agreement": {"margin": 0.05, "all methods": {"on_each_member's_sign": {"agree": 2, "disagree": 0}, "on_each_pair's_order": {"agree": 0, "disagree": 0, "too_close_to_tell": 1}}, "HISS against HSE06": {"on_each_member's_sign": {"agree": 2, "disagree": 0}, "on_each_pair's_order": {"agree": 1, "disagree": 0}, "mean_difference": 0.185, "mean_absolute_difference_as_percent_of_the_mean_size": 5.6, "mean_absolute_difference_in_changes_between_members_as_percent_of_their_mean_size": 23.1}, "r²SCAN against HSE06": {"on_each_member's_sign": {"agree": 2, "disagree": 0}, "on_each_pair's_order": {"agree": 1, "disagree": 0}, "mean_difference": -0.05, "mean_absolute_difference_as_percent_of_the_mean_size": 1.5, "mean_absolute_difference_in_changes_between_members_as_percent_of_their_mean_size": 15.4}, "r²SCAN+rVV10 against HSE06": {"on_each_member's_sign": {"agree": 2, "disagree": 0}, "on_each_pair's_order": {"agree": 1, "disagree": 0}, "mean_difference": -0.08, "mean_absolute_difference_as_percent_of_the_mean_size": 2.4, "mean_absolute_difference_in_changes_between_members_as_percent_of_their_mean_size": 15.4}, "RPBE against HSE06": {"on_each_member's_sign": {"agree": 2, "disagree": 0}, "on_each_pair's_order": {"agree": 0, "disagree": 0, "too_close_to_tell": 1}, "mean_difference": -0.115, "mean_absolute_difference_as_percent_of_the_mean_size": 3.5, "mean_absolute_difference_in_changes_between_members_as_percent_of_their_mean_size": 69.2}}}, {"quantity": "the reverse barrier, in eV", "methods_and_checks": [{"for": ["F"], "about": "Plane-wave PAW DFT, with waves that fade out about a cutoff of 510 eV and end at 561, the one k-point (¼, ¼, ¼) and 0.01 eV of Gaussian smearing. A learned potential proposed each route, and r²SCAN and HSE06 each relaxed its ends and its elastic band, unless a member's note says otherwise. The other hybrids are single points on HSE06's path, and the other functionals on r²SCAN's. Each member has its own lowest route, so the partner atoms can differ, as well as what the series changes. A route has a start and an end. Each is this route's own local minimum, with the reactants or the products side by side, and their lowest form can lie well under it. A site alone was relaxed once from the clean stack's structure, with no search for lower forms. Against 10 measured activation energies of H₂'s reaction with dangling bonds and of the H's loss, with zero-point terms, HSE06 was 0.35 eV off on average (16% of their size). That missed our marks, but beat predicting no change between like cases. The others' mean misses were: HISS 0.36 eV (17%), r²SCAN 0.39 eV (18%). At the Si and Ge of a channel, its barriers counted from H₂ in the gas were on average 0.33 eV too low (21%), and its energies to free an H atom 0.48 eV too high (18%). Some of the measured barriers count from H₂ dissolved in the oxide, which could move that first error by 0.1 eV (6%) either way. Those are all in Si, SiGe, SiC or SiO₂, and no other material's, passivant's or step's energy was checked."}, {"for": ["H"], "about": "Plane-wave PAW DFT, with waves that fade out about a cutoff of 510 eV and end at 561, the one k-point (¼, ¼, ¼) and 0.01 eV of Gaussian smearing. A learned potential proposed each route, and r²SCAN and HSE06 each relaxed its ends and its elastic band, unless a member's note says otherwise. The other hybrids are single points on HSE06's path, and the other functionals on r²SCAN's. Each member has its own lowest route, so the partner atoms can differ, as well as what the series changes. A route has a start and an end. Each is this route's own local minimum, with the reactants or the products side by side, and their lowest form can lie well under it. Against 10 measured activation energies of H₂'s reaction with dangling bonds and of the H's loss, with zero-point terms, HSE06 was 0.35 eV off on average (16% of their size). That missed our marks, but beat predicting no change between like cases. The others' mean misses were: HISS 0.36 eV (17%), r²SCAN 0.39 eV (18%). At the Si and Ge of a channel, its barriers counted from H₂ in the gas were on average 0.33 eV too low (21%), and its energies to free an H atom 0.48 eV too high (18%). Some of the measured barriers count from H₂ dissolved in the oxide, which could move that first error by 0.1 eV (6%) either way. Those are all in Si, SiGe, SiC or SiO₂, and no other material's, passivant's or step's energy was checked."}], "members": [{"member": "F", "note": "In HSE06 the molecule starts bonded to Hf140, 1.47 eV under the separated parts, so the barrier from the start includes freeing it from there. In HSE06 the path passes a well of at least 0.43 eV, so it is more than one step, and only one of its tops was climbed. In r²SCAN the path passes a well of at least 0.45 eV, so it is more than one step, and only one of its tops was climbed.", "HSE06": 1.37, "HISS": 1.46, "r²SCAN": 1.33, "r²SCAN+rVV10": 1.31, "RPBE": 1.38}, {"member": "H", "note": "In HSE06 the molecule starts bonded to Hf140, 1.46 eV under the separated parts, so the barrier from the start includes freeing it from there. In r²SCAN another route's end, with the products placed otherwise, lies 0.75 eV under this one's, so the barrier from there is that much higher.", "HSE06": 1.54, "HISS": 1.67, "r²SCAN": 1.53, "r²SCAN+rVV10": 1.5, "RPBE": 1.37}], "agreement": {"margin": 0.05, "all methods": {"on_each_member's_sign": {"agree": 2, "disagree": 0}, "on_each_pair's_order": {"agree": 0, "disagree": 0, "too_close_to_tell": 1}}, "HISS against HSE06": {"on_each_member's_sign": {"agree": 2, "disagree": 0}, "on_each_pair's_order": {"agree": 1, "disagree": 0}, "mean_difference": 0.11, "mean_absolute_difference_as_percent_of_the_mean_size": 7.6, "mean_absolute_difference_in_changes_between_members_as_percent_of_their_mean_size": 23.5}, "r²SCAN against HSE06": {"on_each_member's_sign": {"agree": 2, "disagree": 0}, "on_each_pair's_order": {"agree": 1, "disagree": 0}, "mean_difference": -0.025, "mean_absolute_difference_as_percent_of_the_mean_size": 1.7, "mean_absolute_difference_in_changes_between_members_as_percent_of_their_mean_size": 17.6}, "r²SCAN+rVV10 against HSE06": {"on_each_member's_sign": {"agree": 2, "disagree": 0}, "on_each_pair's_order": {"agree": 1, "disagree": 0}, "mean_difference": -0.05, "mean_absolute_difference_as_percent_of_the_mean_size": 3.4, "mean_absolute_difference_in_changes_between_members_as_percent_of_their_mean_size": 11.8}, "RPBE against HSE06": {"on_each_member's_sign": {"agree": 2, "disagree": 0}, "on_each_pair's_order": {"agree": 0, "disagree": 0, "too_close_to_tell": 1}, "mean_difference": -0.08, "mean_absolute_difference_as_percent_of_the_mean_size": 6.2, "mean_absolute_difference_in_changes_between_members_as_percent_of_their_mean_size": 105.9}}}, {"quantity": "the reaction energy, in eV", "methods_and_checks": [{"for": ["F"], "about": "Plane-wave PAW DFT, with waves that fade out about a cutoff of 510 eV and end at 561, the one k-point (¼, ¼, ¼) and 0.01 eV of Gaussian smearing. A learned potential proposed each route, and r²SCAN and HSE06 each relaxed its ends and its elastic band, unless a member's note says otherwise. The other hybrids are single points on HSE06's path, and the other functionals on r²SCAN's. Each member has its own lowest route, so the partner atoms can differ, as well as what the series changes. A route has a start and an end. Each is this route's own local minimum, with the reactants or the products side by side, and their lowest form can lie well under it. A site alone was relaxed once from the clean stack's structure, with no search for lower forms. Against 10 measured activation energies of H₂'s reaction with dangling bonds and of the H's loss, with zero-point terms, HSE06 was 0.35 eV off on average (16% of their size). That missed our marks, but beat predicting no change between like cases. The others' mean misses were: HISS 0.36 eV (17%), r²SCAN 0.39 eV (18%). At the Si and Ge of a channel, its barriers counted from H₂ in the gas were on average 0.33 eV too low (21%), and its energies to free an H atom 0.48 eV too high (18%). Some of the measured barriers count from H₂ dissolved in the oxide, which could move that first error by 0.1 eV (6%) either way. Those are all in Si, SiGe, SiC or SiO₂, and no other material's, passivant's or step's energy was checked."}, {"for": ["H"], "about": "Plane-wave PAW DFT, with waves that fade out about a cutoff of 510 eV and end at 561, the one k-point (¼, ¼, ¼) and 0.01 eV of Gaussian smearing. A learned potential proposed each route, and r²SCAN and HSE06 each relaxed its ends and its elastic band, unless a member's note says otherwise. The other hybrids are single points on HSE06's path, and the other functionals on r²SCAN's. Each member has its own lowest route, so the partner atoms can differ, as well as what the series changes. A route has a start and an end. Each is this route's own local minimum, with the reactants or the products side by side, and their lowest form can lie well under it. Against 10 measured activation energies of H₂'s reaction with dangling bonds and of the H's loss, with zero-point terms, HSE06 was 0.35 eV off on average (16% of their size). That missed our marks, but beat predicting no change between like cases. The others' mean misses were: HISS 0.36 eV (17%), r²SCAN 0.39 eV (18%). At the Si and Ge of a channel, its barriers counted from H₂ in the gas were on average 0.33 eV too low (21%), and its energies to free an H atom 0.48 eV too high (18%). Some of the measured barriers count from H₂ dissolved in the oxide, which could move that first error by 0.1 eV (6%) either way. Those are all in Si, SiGe, SiC or SiO₂, and no other material's, passivant's or step's energy was checked."}], "members": [{"member": "F", "note": "In HSE06 the molecule starts bonded to Hf140, 1.47 eV under the separated parts, so the barrier from the start includes freeing it from there. In HSE06 the path passes a well of at least 0.43 eV, so it is more than one step, and only one of its tops was climbed. In r²SCAN the path passes a well of at least 0.45 eV, so it is more than one step, and only one of its tops was climbed.", "HSE06": 1.88, "HISS": 1.96, "r²SCAN": 1.87, "r²SCAN+rVV10": 1.86, "RPBE": 1.81}, {"member": "H", "note": "In HSE06 the molecule starts bonded to Hf140, 1.46 eV under the separated parts, so the barrier from the start includes freeing it from there. In r²SCAN another route's end, with the products placed otherwise, lies 0.75 eV under this one's, so the barrier from there is that much higher.", "HSE06": 1.85, "HISS": 1.92, "r²SCAN": 1.83, "r²SCAN+rVV10": 1.83, "RPBE": 1.87}], "agreement": {"margin": 0.05, "all methods": {"on_each_member's_sign": {"agree": 2, "disagree": 0}, "on_each_pair's_order": {"agree": 0, "disagree": 0, "too_close_to_tell": 1}}, "HISS against HSE06": {"on_each_member's_sign": {"agree": 2, "disagree": 0}, "on_each_pair's_order": {"agree": 0, "disagree": 0, "too_close_to_tell": 1}, "mean_difference": 0.075, "mean_absolute_difference_as_percent_of_the_mean_size": 4.0, "mean_absolute_difference_in_changes_between_members_as_percent_of_their_mean_size": null}, "r²SCAN against HSE06": {"on_each_member's_sign": {"agree": 2, "disagree": 0}, "on_each_pair's_order": {"agree": 0, "disagree": 0, "too_close_to_tell": 1}, "mean_difference": -0.015, "mean_absolute_difference_as_percent_of_the_mean_size": 0.8, "mean_absolute_difference_in_changes_between_members_as_percent_of_their_mean_size": null}, "r²SCAN+rVV10 against HSE06": {"on_each_member's_sign": {"agree": 2, "disagree": 0}, "on_each_pair's_order": {"agree": 0, "disagree": 0, "too_close_to_tell": 1}, "mean_difference": -0.02, "mean_absolute_difference_as_percent_of_the_mean_size": 1.1, "mean_absolute_difference_in_changes_between_members_as_percent_of_their_mean_size": null}, "RPBE against HSE06": {"on_each_member's_sign": {"agree": 2, "disagree": 0}, "on_each_pair's_order": {"agree": 0, "disagree": 0, "too_close_to_tell": 1}, "mean_difference": -0.025, "mean_absolute_difference_as_percent_of_the_mean_size": 2.4, "mean_absolute_difference_in_changes_between_members_as_percent_of_their_mean_size": null}}}, {"quantity": "the top's height over the separated reactants, with the site neutral, any molecule in the gas and any carrier at the band edge of Si₀.₇₅Ge₀.₂₅, in eV", "methods_and_checks": [{"for": ["F"], "about": "Plane-wave PAW DFT, with waves that fade out about a cutoff of 510 eV and end at 561, the one k-point (¼, ¼, ¼) and 0.01 eV of Gaussian smearing. A learned potential proposed each route, and r²SCAN and HSE06 each relaxed its ends and its elastic band, unless a member's note says otherwise. The other hybrids are single points on HSE06's path, and the other functionals on r²SCAN's. Each member has its own lowest route, so the partner atoms can differ, as well as what the series changes. A route has a start and an end. Each is this route's own local minimum, with the reactants or the products side by side, and their lowest form can lie well under it. A site alone was relaxed once from the clean stack's structure, with no search for lower forms. Against 10 measured activation energies of H₂'s reaction with dangling bonds and of the H's loss, with zero-point terms, HSE06 was 0.35 eV off on average (16% of their size). That missed our marks, but beat predicting no change between like cases. The others' mean misses were: HISS 0.36 eV (17%), r²SCAN 0.39 eV (18%). At the Si and Ge of a channel, its barriers counted from H₂ in the gas were on average 0.33 eV too low (21%), and its energies to free an H atom 0.48 eV too high (18%). Some of the measured barriers count from H₂ dissolved in the oxide, which could move that first error by 0.1 eV (6%) either way. Those are all in Si, SiGe, SiC or SiO₂, and no other material's, passivant's or step's energy was checked."}, {"for": ["H"], "about": "Plane-wave PAW DFT, with waves that fade out about a cutoff of 510 eV and end at 561, the one k-point (¼, ¼, ¼) and 0.01 eV of Gaussian smearing. A learned potential proposed each route, and r²SCAN and HSE06 each relaxed its ends and its elastic band, unless a member's note says otherwise. The other hybrids are single points on HSE06's path, and the other functionals on r²SCAN's. Each member has its own lowest route, so the partner atoms can differ, as well as what the series changes. A route has a start and an end. Each is this route's own local minimum, with the reactants or the products side by side, and their lowest form can lie well under it. Against 10 measured activation energies of H₂'s reaction with dangling bonds and of the H's loss, with zero-point terms, HSE06 was 0.35 eV off on average (16% of their size). That missed our marks, but beat predicting no change between like cases. The others' mean misses were: HISS 0.36 eV (17%), r²SCAN 0.39 eV (18%). At the Si and Ge of a channel, its barriers counted from H₂ in the gas were on average 0.33 eV too low (21%), and its energies to free an H atom 0.48 eV too high (18%). Some of the measured barriers count from H₂ dissolved in the oxide, which could move that first error by 0.1 eV (6%) either way. Those are all in Si, SiGe, SiC or SiO₂, and no other material's, passivant's or step's energy was checked."}], "members": [{"member": "F", "note": "In HSE06 the molecule starts bonded to Hf140, 1.47 eV under the separated parts, so the barrier from the start includes freeing it from there. In HSE06 the path passes a well of at least 0.43 eV, so it is more than one step, and only one of its tops was climbed. In r²SCAN the path passes a well of at least 0.45 eV, so it is more than one step, and only one of its tops was climbed.", "HSE06": 1.79, "HISS": 1.83, "r²SCAN": 1.56, "r²SCAN+rVV10": 1.32, "RPBE": 2.21}, {"member": "H", "note": "In HSE06 the molecule starts bonded to Hf140, 1.46 eV under the separated parts, so the barrier from the start includes freeing it from there. In r²SCAN another route's end, with the products placed otherwise, lies 0.75 eV under this one's, so the barrier from there is that much higher.", "HSE06": 1.93, "HISS": 2.0, "r²SCAN": 1.71, "r²SCAN+rVV10": 1.48, "RPBE": 2.25}], "agreement": {"margin": 0.05, "all methods": {"on_each_member's_sign": {"agree": 2, "disagree": 0}, "on_each_pair's_order": {"agree": 0, "disagree": 0, "too_close_to_tell": 1}}, "HISS against HSE06": {"on_each_member's_sign": {"agree": 2, "disagree": 0}, "on_each_pair's_order": {"agree": 1, "disagree": 0}, "mean_difference": 0.055, "mean_absolute_difference_as_percent_of_the_mean_size": 3.0, "mean_absolute_difference_in_changes_between_members_as_percent_of_their_mean_size": 21.4}, "r²SCAN against HSE06": {"on_each_member's_sign": {"agree": 2, "disagree": 0}, "on_each_pair's_order": {"agree": 1, "disagree": 0}, "mean_difference": -0.225, "mean_absolute_difference_as_percent_of_the_mean_size": 12.1, "mean_absolute_difference_in_changes_between_members_as_percent_of_their_mean_size": 7.1}, "r²SCAN+rVV10 against HSE06": {"on_each_member's_sign": {"agree": 2, "disagree": 0}, "on_each_pair's_order": {"agree": 1, "disagree": 0}, "mean_difference": -0.46, "mean_absolute_difference_as_percent_of_the_mean_size": 24.7, "mean_absolute_difference_in_changes_between_members_as_percent_of_their_mean_size": 14.3}, "RPBE against HSE06": {"on_each_member's_sign": {"agree": 2, "disagree": 0}, "on_each_pair's_order": {"agree": 0, "disagree": 0, "too_close_to_tell": 1}, "mean_difference": 0.37, "mean_absolute_difference_as_percent_of_the_mean_size": 19.9, "mean_absolute_difference_in_changes_between_members_as_percent_of_their_mean_size": 71.4}}}]}